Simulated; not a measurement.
{"formula": "BaCaSnBr6", "space_group": "P4_2nm", "property": "electric field gradients and quadrupole couplings", "method": {"name": "r²SCAN+rVV10", "program": "dft", "known_error": "In our tests on 74 crystals, 83 quadrupole couplings of various elements lay typically 10% from the measured ones, and within 25% four times in five, though small ones can be far off."}, "notes": ["The gradients are for atoms at rest. Vzz is the tensor's principal value of largest size. A coupling is the size of eQVzz/h, for the isotope's tabulated quadrupole moment Q (Stone, IAEA, INDC(NDS)-0833, 2021). A site's number counts its element's sites in the structure's order.", "Spin–orbit coupling is left out, which can move the gradients at and beside Sn. In our tests it moved some heavy elements' by next to nothing, and Bi's in Bi₂Se₃ by over half.", "The remaining notes are on the crystal's structure and ground state.", "The gap of a halide in r²SCAN+rVV10 is typically 25 to 35% too narrow, by our tests.", "With spin–orbit coupling a gap in r²SCAN+rVV10 is usually too narrow, so it needn't be nearer the real one than the gap without."], "caution": "Some of these results are doubtful; see the notes after them.", "structure": {"cell": {"a": 7.038, "c": 13.724}, "sites": [["Ba", "2a", 0, 0, 0], ["Ca", "2a", 0, 0, 0.3332], ["Sn", "2a", 0, 0, 0.6676], ["Br", "4c", 0.1831, 0.1831, 0.4962], ["Br", "4c", 0.2019, 0.2019, 0.1814], ["Br", "4c", 0.2087, 0.2087, 0.8231]], "relaxed_in": "r²SCAN+rVV10", "starting_structure": "a calculated one from the Alexandria database"}, "values": {"sites": {"Ba": {"Vzz_1e21_V_per_m2": 3.89, "asymmetry": 0.33, "isotope": "137Ba", "quadrupole_coupling_size_MHz": 22.2, "highest_NQR_line_MHz": 11.3}, "Ca": {"Vzz_1e21_V_per_m2": -0.65, "asymmetry": 0.21, "isotope": "43Ca", "quadrupole_coupling_size_MHz": 0.642, "highest_NQR_line_MHz": 0.137}, "Sn": {"Vzz_1e21_V_per_m2": -1.39, "asymmetry": 0.04}, "Br1": {"Vzz_1e21_V_per_m2": 10.7, "asymmetry": 0.95, "Vzz_axis": "towards a neighbouring Sn", "isotope": "79Br", "quadrupole_coupling_size_MHz": 79.9, "highest_NQR_line_MHz": 45.6}, "Br2": {"Vzz_1e21_V_per_m2": 15.1, "asymmetry": 0.69, "Vzz_axis": "towards a neighbouring Sn", "isotope": "79Br", "quadrupole_coupling_size_MHz": 112, "highest_NQR_line_MHz": 60.6}, "Br3": {"Vzz_1e21_V_per_m2": 14.7, "asymmetry": 0.81, "Vzz_axis": "towards a neighbouring Sn", "isotope": "79Br", "quadrupole_coupling_size_MHz": 110, "highest_NQR_line_MHz": 60.7}}}, "ground_state": {"method": "r²SCAN+rVV10", "program": "dft", "energy_above_hull_meV_per_atom": 83, "magnetic_order": "none"}, "notes_on_the_results": {"notes": ["By Löwdin's projections, Br1's p orbital along the axis of Vzz holds 1.74 electrons, and the two across it 1.86 each on average; Br2's p orbital along the axis of Vzz holds 1.72 electrons, and the two across it 1.87 each on average; Br3's p orbital along the axis of Vzz holds 1.73 electrons, and the two across it 1.87 each on average. These counts move charge from anions to cations, so they compare only between sites with like neighbours, and to about 0.03 electron. In our tests an imbalance of under 0.2 electron followed the gradient poorly.", "Where the asymmetry is near 1, Vzz's sign and axis say little."]}, "run_times": {"this_property": ["r²SCAN+rVV10 single point with electric field gradients (18 atoms, 64 k-points): 64 s on 4 vCPUs (Intel Xeon).", "r²SCAN+rVV10 single point (18 atoms, 64 k-points): 78 s on 4 vCPUs (Intel Xeon).", "Together these used 9.5 vCPU-minutes."]}}